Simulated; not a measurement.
{"formula": "KNa5Br6", "space_group": "C2/m", "property": "spin–orbit splittings at the band edges", "method": {"name": "r²SCAN with spin–orbit coupling", "program": "dft", "known_error": "In our tests on 11 semiconductors with no atom heavier than tellurium, r²SCAN's split-off energies were typically 5% under the measured ones (in Carrier and Wei, arXiv:cond-mat/0403409), while its gaps are usually too narrow, and its spin splittings have had only one test against measurement (Sakano et al., arXiv:1205.3005)."}, "notes": ["The bands, and so the gap, were made self-consistent with spin–orbit coupling, with no atom moved.", "The crystal has an inversion, which with time reversal keeps every level twofold, so no band's spins are split.", "The remaining notes are on the crystal's structure and ground state.", "The gap of a halide in r²SCAN+rVV10 is typically 25 to 35% too narrow, by our tests."], "caution": "Some of these results are doubtful; see the notes after them.", "structure": {"cell": {"a": 7.376, "b": 12.77, "c": 7.364, "beta": 109.56}, "sites": [["K", "2a", 0, 0, 0], ["Na", "2d", 0, 0.5, 0.5], ["Na", "4g", 0, 0.3326, 0], ["Na", "4h", 0, 0.1639, 0.5], ["Br", "4i", 0.2616, 0, 0.7388], ["Br", "8j", 0.2385, 0.3251, 0.7427]], "relaxed_in": "r²SCAN+rVV10", "starting_structure": "a calculated one from the Alexandria database"}, "values": {"r²SCAN_gap_without_the_coupling_eV": 4.99, "r²SCAN_gap_with_the_coupling_eV": 4.83, "valence_top_at": "Γ", "conduction_bottom_at": "Γ", "valence_spin_splitting_meV": 0, "valence_spin_splitting_coefficient_α_eV_Å": 0, "conduction_spin_splitting_meV": 0, "conduction_spin_splitting_coefficient_α_eV_Å": 0}, "ground_state": {"method": "r²SCAN+rVV10", "program": "dft", "energy_above_hull_meV_per_atom": 13, "magnetic_order": "none"}, "notes_on_the_results": {"notes": ["Without the coupling, the valence edge at Γ has three levels within 29 meV. With it, the second pair of levels there lies 16 meV lower than the first, and the third 329 meV lower. The closest fit to one threefold level has a split-off energy of 321 meV. That doesn't count as a value, since without the coupling another level lies only 294 meV beyond them, and may be among those pairs.", "Without the coupling, the conduction edge isn't a threefold level that lies clear of the other bands, so it gets no split-off energy."]}, "run_times": {"this_property": ["r²SCAN single point, 2 runs (12 atoms): 10 s (3×3×3 k-mesh) and 14 s (5×5×5 k-mesh) on 4 vCPUs (Intel Xeon).", "r²SCAN single point with band energies (12 atoms, 3×3×3 k-mesh, bands at 83 k-points): 4 s on 16 vCPUs (AMD EPYC).", "r²SCAN single point with band energies (12 atoms, 3×3×3 k-mesh, bands at 5 k-points): 10 s on 4 vCPUs (Intel Xeon).", "r²SCAN+SOC single point with band energies (12 atoms, 3×3×3 k-mesh, with a search for the band edges over many further k-points): 5 s on 16 vCPUs (AMD EPYC).", "Together these used 4.7 vCPU-minutes."]}}